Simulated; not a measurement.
{"series": "Silicides of one structure (MnP type) with 50% Si", "what_changes": "the metal", "about": "These values are gathered from the members' own records, and the series may have further members that aren't given here. A pair of members is compared in the methods that have both. The methods disagree on it if two put it in opposite orders, each by more than any stated margin, and it's otherwise too close to tell if one is within that margin. Signs are counted likewise. A percentage is null where the mean size is within the margin. Agreement between methods doesn't show that they're right.", "quantities": [{"quantity": "the mean ρλ at 295 K, in 1e-16 Ω m²", "methods_and_checks": ["Plane-wave PAW DFT in our DFT code, on perfect crystals, each at its functional's own 0 K lattice."], "members": [{"member": "Cu (fcc), as the reference", "r²SCAN": 6.57, "PBEsol": 6.52, "RPBE": 6.92, "r²SCAN with spin–orbit coupling": 6.58, "LAK": 6.59, "TASK": 6.57, "HSE06": 6.58, "r²SCAN in VASP": 6.57}, {"member": "IrSi (MnP type)", "note": "In PBEsol, RPBE and r²SCAN with spin–orbit coupling the program warned that its phonons hadn't converged with their meshes. Its lattice has imaginary harmonic phonons at 295 K in r²SCAN, PBEsol, RPBE and r²SCAN with spin–orbit coupling, of up to 4.4i meV. Whether the real crystal keeps this structure wasn't calculated.", "r²SCAN": 16.9, "PBEsol": 17.0, "RPBE": 16.4, "r²SCAN with spin–orbit coupling": 17.4, "LAK": 17.3, "TASK": 16.8, "HSE06": 17.7}, {"member": "NiSi (MnP type)", "r²SCAN": 12.6, "PBEsol": 12.6, "RPBE": 12.6, "r²SCAN with spin–orbit coupling": 12.6, "LAK": 12.6, "TASK": 12.7, "HSE06": 12.5}, {"member": "PdSi (MnP type)", "r²SCAN": 13.8, "PBEsol": 13.8, "RPBE": 14.0, "r²SCAN with spin–orbit coupling": 13.9, "LAK": 13.7, "TASK": 13.6, "HSE06": 13.7}, {"member": "PtSi (MnP type)", "note": "In r²SCAN, PBEsol, RPBE and r²SCAN with spin–orbit coupling the program warned that its phonons hadn't converged with their meshes. Its lattice has imaginary harmonic phonons at 295 K in r²SCAN, PBEsol, RPBE and r²SCAN with spin–orbit coupling, of up to 3.8i meV. Whether the real crystal keeps this structure wasn't calculated.", "r²SCAN": 16.9, "PBEsol": 17.2, "RPBE": 17.3, "r²SCAN with spin–orbit coupling": 17.3, "LAK": 16.9, "TASK": 16.4, "HSE06": 16.9}, {"member": "RhSi (MnP type)", "r²SCAN": 28.5, "PBEsol": 30.5, "RPBE": 29.7, "r²SCAN with spin–orbit coupling": 29.4, "LAK": 29.5, "TASK": 27.2, "HSE06": 33.2}], "agreement": {"margin": 0.05, "PBEsol against r²SCAN": {"on_each_member's_sign": {"agree": 6, "disagree": 0}, "on_each_pair's_order": {"agree": 14, "disagree": 0, "too_close_to_tell": 1}, "mean_difference": 0.392, "mean_absolute_difference_as_percent_of_the_mean_size": 2.6, "mean_absolute_difference_in_changes_between_members_as_percent_of_their_mean_size": 9.0}, "RPBE against r²SCAN": {"on_each_member's_sign": {"agree": 6, "disagree": 0}, "on_each_pair's_order": {"agree": 14, "disagree": 0, "too_close_to_tell": 1}, "mean_difference": 0.275, "mean_absolute_difference_as_percent_of_the_mean_size": 2.8, "mean_absolute_difference_in_changes_between_members_as_percent_of_their_mean_size": 7.8}, "r²SCAN with spin–orbit coupling against r²SCAN": {"on_each_member's_sign": {"agree": 6, "disagree": 0}, "on_each_pair's_order": {"agree": 14, "disagree": 0, "too_close_to_tell": 1}, "mean_difference": 0.318, "mean_absolute_difference_as_percent_of_the_mean_size": 2.0, "mean_absolute_difference_in_changes_between_members_as_percent_of_their_mean_size": 5.0}, "LAK against r²SCAN": {"on_each_member's_sign": {"agree": 6, "disagree": 0}, "on_each_pair's_order": {"agree": 14, "disagree": 0, "too_close_to_tell": 1}, "mean_difference": 0.22, "mean_absolute_difference_as_percent_of_the_mean_size": 1.6, "mean_absolute_difference_in_changes_between_members_as_percent_of_their_mean_size": 5.3}, "TASK against r²SCAN": {"on_each_member's_sign": {"agree": 6, "disagree": 0}, "on_each_pair's_order": {"agree": 14, "disagree": 0, "too_close_to_tell": 1}, "mean_difference": -0.333, "mean_absolute_difference_as_percent_of_the_mean_size": 2.3, "mean_absolute_difference_in_changes_between_members_as_percent_of_their_mean_size": 6.8}, "HSE06 against r²SCAN": {"on_each_member's_sign": {"agree": 6, "disagree": 0}, "on_each_pair's_order": {"agree": 14, "disagree": 0, "too_close_to_tell": 1}, "mean_difference": 0.885, "mean_absolute_difference_as_percent_of_the_mean_size": 6.0, "mean_absolute_difference_in_changes_between_members_as_percent_of_their_mean_size": 21.3}}}, {"quantity": "the bulk's mean phonon-limited resistivity at 295 K, in µΩ cm", "methods_and_checks": [{"for": ["Cu (fcc), as the reference"], "about": "Plane-wave PAW DFT in our DFT code, on perfect crystals, each at its functional's own 0 K lattice. The linearised Boltzmann equation was solved with harmonic phonons and their couplings from density-functional perturbation theory. It leaves out thermal expansion, anharmonicity, defects, and scattering by other electrons or by spins. A mean resistivity is that of the mean conductivity. A mean free path is the Fermi surface's ρλ over the resistivity, unless it's weighted by the current. This method passed its lab check on elemental metals. At room temperature the main method differed from the measured phonon-limited resistivities of 7 nonmagnetic cubic metals by 8% on average (6 too low), and gave no value for one hexagonal one. In the one magnet, whose scattering by spins it leaves out, it was 55% too low. It differed from less certain values for Ru by 13% on average (all too low)."}, {"for": ["IrSi (MnP type)", "NiSi (MnP type)", "PdSi (MnP type)", "PtSi (MnP type)", "RhSi (MnP type)"], "about": "Plane-wave PAW DFT in our DFT code, on perfect crystals, each at its functional's own 0 K lattice. The linearised Boltzmann equation was solved with harmonic phonons and their couplings from density-functional perturbation theory. It leaves out thermal expansion, anharmonicity, defects, and scattering by other electrons or by spins. A mean resistivity is that of the mean conductivity. A mean free path is the Fermi surface's ρλ over the resistivity, unless it's weighted by the current. This method missed its lab check. At room temperature the main method differed from the measured phonon-limited resistivities of 10 compounds by a factor of 1.6 on average (7 too low). Studies of one compound can differ by 70%. It differed from 16 less certain values, most of which include defects' resistance, by a factor of 1.9 on average (15 too low)."}], "members": [{"member": "Cu (fcc), as the reference", "r²SCAN": 1.66, "PBEsol": 1.62, "RPBE": 1.87}, {"member": "IrSi (MnP type)", "note": "In PBEsol, RPBE and r²SCAN with spin–orbit coupling the program warned that its phonons hadn't converged with their meshes. Its lattice has imaginary harmonic phonons at 295 K in r²SCAN, PBEsol, RPBE and r²SCAN with spin–orbit coupling, of up to 4.4i meV. Whether the real crystal keeps this structure wasn't calculated."}, {"member": "NiSi (MnP type)", "r²SCAN": 9.12, "PBEsol": 8.64, "RPBE": 10.2}, {"member": "PdSi (MnP type)", "r²SCAN": 14.9, "PBEsol": 14.2, "RPBE": 17.0, "r²SCAN with spin–orbit coupling": 15.1}, {"member": "PtSi (MnP type)", "note": "In r²SCAN, PBEsol, RPBE and r²SCAN with spin–orbit coupling the program warned that its phonons hadn't converged with their meshes. Its lattice has imaginary harmonic phonons at 295 K in r²SCAN, PBEsol, RPBE and r²SCAN with spin–orbit coupling, of up to 3.8i meV. Whether the real crystal keeps this structure wasn't calculated."}, {"member": "RhSi (MnP type)", "r²SCAN": 49.1, "PBEsol": 56.3, "RPBE": 56.0, "r²SCAN with spin–orbit coupling": 52.0}], "agreement": {"margin": 0.05, "PBEsol against r²SCAN": {"on_each_member's_sign": {"agree": 4, "disagree": 0}, "on_each_pair's_order": {"agree": 6, "disagree": 0}, "mean_difference": 1.49, "mean_absolute_difference_as_percent_of_the_mean_size": 11.3, "mean_absolute_difference_in_changes_between_members_as_percent_of_their_mean_size": 16.3}, "RPBE against r²SCAN": {"on_each_member's_sign": {"agree": 4, "disagree": 0}, "on_each_pair's_order": {"agree": 6, "disagree": 0}, "mean_difference": 2.57, "mean_absolute_difference_as_percent_of_the_mean_size": 13.8, "mean_absolute_difference_in_changes_between_members_as_percent_of_their_mean_size": 14.2}, "r²SCAN with spin–orbit coupling against r²SCAN": {"on_each_member's_sign": {"agree": 2, "disagree": 0}, "on_each_pair's_order": {"agree": 1, "disagree": 0}, "mean_difference": 1.55, "mean_absolute_difference_as_percent_of_the_mean_size": 4.8, "mean_absolute_difference_in_changes_between_members_as_percent_of_their_mean_size": 7.9}}}, {"quantity": "the mean resistivity of a 10 nm square line with diffuse walls at 295 K, in µΩ cm", "methods_and_checks": ["Plane-wave PAW DFT in our DFT code, on perfect crystals, each at its functional's own 0 K lattice. Each film or square line is a flawless single crystal at 295 K, with the bulk's bands, and with walls that are assumed to scatter every electron diffusely. Grain boundaries, liners, surface states and confinement are left out, so the narrowest widths only show that model's limit. It's solved in the relaxation-time approximation, in which each state takes the transport time of the nearest patch of the Fermi surface in the bulk's full Boltzmann solution for scattering by phonons. A mean is over 192 evenly spread orientations, as for long grains in series. This model passed its lab check on elemental metals' films. With diffuse faces the main method differed from 16 measured rises in resistivity of thin single-crystal films, of 6 elemental metals and nearly all from one laboratory, by 39% on average (12 too low), where our limit for passing is 50%, and gave about half of the one magnet's. It differed from 12 less certain values by a factor of 1.5 on average. An earlier study of this model missed a stricter limit on more films. Lines are unchecked. No compound has a firm check."], "members": [{"member": "Cu (fcc), as the reference", "r²SCAN": 8.12, "PBEsol": 8.03, "RPBE": 8.68}, {"member": "NiSi (MnP type)", "r²SCAN": 21.7, "PBEsol": 21.3, "RPBE": 22.9}, {"member": "PdSi (MnP type)", "r²SCAN": 29.1, "PBEsol": 28.2, "RPBE": 31.4, "r²SCAN with spin–orbit coupling": 29.5}, {"member": "RhSi (MnP type)", "r²SCAN": 175.0, "PBEsol": 183.0, "RPBE": 188.0, "r²SCAN with spin–orbit coupling": 180.0}], "agreement": {"margin": 0.2, "PBEsol against r²SCAN": {"on_each_member's_sign": {"agree": 4, "disagree": 0}, "on_each_pair's_order": {"agree": 6, "disagree": 0}, "mean_difference": 1.65, "mean_absolute_difference_as_percent_of_the_mean_size": 4.0, "mean_absolute_difference_in_changes_between_members_as_percent_of_their_mean_size": 5.3}, "RPBE against r²SCAN": {"on_each_member's_sign": {"agree": 4, "disagree": 0}, "on_each_pair's_order": {"agree": 6, "disagree": 0}, "mean_difference": 4.26, "mean_absolute_difference_as_percent_of_the_mean_size": 7.3, "mean_absolute_difference_in_changes_between_members_as_percent_of_their_mean_size": 7.6}, "r²SCAN with spin–orbit coupling against r²SCAN": {"on_each_member's_sign": {"agree": 2, "disagree": 0}, "on_each_pair's_order": {"agree": 1, "disagree": 0}, "mean_difference": 2.7, "mean_absolute_difference_as_percent_of_the_mean_size": 2.6, "mean_absolute_difference_in_changes_between_members_as_percent_of_their_mean_size": 3.2}}}]}